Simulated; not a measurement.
{"formula": "NiPd6Au2", "space_group": "C2/m", "property": "plasma frequency and Fermi velocity", "method": {"name": "r²SCAN", "program": "The DFT code and BoltzTraP2 26.3.1", "known_error": "In our tests on 28 metals, its plasma frequencies missed the measured ones by 13% in the median and were mostly too high, most of all in the magnets Fe and FeSn, at 1.7 and 2.6 times the measured."}, "notes": ["BoltzTraP2 interpolated the bands from 9419 irreducible k-points. The sums over the Fermi surface are at 300 K, without spin–orbit coupling. The plasma frequency is Drude's, unscreened. All electrons are taken to have one mean free path λ, which isn't calculated. Correlations that make electrons heavier are left out.", "These are the figures of the magnetic order that is given, and can change much with that order.", "The remaining notes are on the crystal's structure and ground state.", "r²SCAN can give a metal moments that are too large, or that the real one lacks, and can choose the wrong order."], "structure": {"cell": {"a": 8.841, "b": 3.942, "c": 8.317, "beta": 109.47}, "sites": [["Ni", "2a", 0, 0, 0], ["Pd", "4i", 0.0061, 0, 0.6815], ["Pd", "4i", 0.3261, 0, 0.1067], ["Pd", "4i", 0.3456, 0, 0.7918], ["Au", "4i", 0.3324, 0, 0.4419]], "relaxed_in": "r²SCAN", "starting_structure": "a calculated one from the Alexandria database"}, "values": {"plasma_frequency_eV": 4.32, "rms_fermi_velocity_1e5_m_per_s": 3.96, "resistivity_times_mean_free_path_1e-16_ohm_m2": 14.9, "lowest_plasma_frequency_eV": 3.97, "highest_plasma_frequency_eV": 4.87, "resistivity_times_mean_free_path_along_best_axis_1e-16_ohm_m2": 12.7, "resistivity_times_mean_free_path_along_worst_axis_1e-16_ohm_m2": 16.3, "spin_polarisation_of_current_percent": 48}, "ground_state": {"method": "r²SCAN", "program": "dft", "energy_above_hull_meV_per_atom": 21, "magnetic_order": "ferromagnetic"}, "notes_on_the_results": {"notes": ["The plasma frequency is 4.87 eV at 3° from the normal to the ab plane, 4.08 at 3° from a and 3.97 along b, with a root mean square of 4.32.", "The resistivity times λ is 12.7 × 10⁻¹⁶ Ω m² at 9° from c, 16.2 at 9° from the normal to the bc plane and 16.3 along b, with a harmonic mean of 14.9.", "The mean plasma frequency is 3.72 eV for the majority spin and 2.20 eV for the minority spin, which add in squares. In these sums the two spins have 0.12 and 0.57 states per eV and atom, with root-mean-square velocities of 8.18 and 2.22 × 10⁵ m/s. With one relaxation time, the current's spin polarisation is 48%, in favour of the majority spin."]}, "run_times": {"this_property": ["r²SCAN single point with band energies, 38 runs (9 atoms, 960 k-points, spin-polarised): from 61 s (bands at 449 k-points) to 97 s (bands at 320 k-points) on 16 vCPUs (AMD EPYC), summing to 46 min.", "BoltzTraP2, band interpolation and Boltzmann transport, 3 runs (9 atoms): from 27 s (16 bands, 164 irreducible k-points) to 37 s (17 bands, 1,101 irreducible k-points) on 4 vCPUs (AMD EPYC), summing to 94 s.", "BoltzTraP2, band interpolation and Boltzmann transport, 2 runs (9 atoms, 17 bands): 48 s (3,494 irreducible k-points) and 4.4 min (9,419 irreducible k-points) on 32 vCPUs (AMD EPYC).", "Together these used 15 vCPU-hours."]}}